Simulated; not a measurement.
{"formula": "Ba3Bi2RuO9", "space_group": "P-1", "property": "refractive index and optical absorption", "method": {"name": "r²SCAN by independent particles, moved to HSE06's gap, without excitons, local fields, phonons or spin–orbit coupling", "program": "dft", "known_error": "We have no test on magnets, and in our tests on 54 other crystals with direct gaps over 1.2 eV, it missed the refractive index measured below the gap by 3% on average."}, "notes": ["Spin–orbit coupling, which is left out, may change the gap and this spectrum.", "The onsets share the error of HSE06's gap. In our one test on a magnet of a 4d or 5d metal HSE06's gap was about 2 eV wider than the measured one, and in 44 magnetic insulators of 3d metals it missed by 0.7 eV on average.", "Coordinates of k are in the reciprocal axes of the conventional cell.", "The remaining notes are on the crystal's structure and ground state.", "With spin–orbit coupling a gap in r²SCAN is usually too narrow, so it needn't be nearer the real one than the gap without.", "The magnetic orders were compared without spin–orbit coupling, which is strong on Ru, and can change which is lowest.", "r²SCAN can choose the wrong magnetic order, or give one to a crystal that really has none."], "caution": "The crystal's structure or ground state is in some doubt; see the notes after the results.", "values": {"refractive_index_at_long_wavelengths": 2.66, "electronic_permittivity": 7.09, "refractive_index_at_589_nm": 2.97, "refractive_index_at_589_nm_by_polarisation": {"at 7° from a": 2.85, "nearly perpendicular to the ab plane": 2.95, "at 8° from b": 3.12}, "birefringence_at_long_wavelengths": 0.067, "birefringence_at_589_nm": 0.268, "abbe_number": null, "onset_of_direct_absorption_at_1_per_μm_eV": 1.43, "onset_above_band_gap_eV": 0.14, "onset_of_direct_absorption_at_10_per_μm_eV": 2.0, "direct_absorption_at_589_nm_per_μm": 11, "efficiency_of_an_ideal_solar_cell_0.5_μm_thick_by_direct_absorption_percent": 28.6}, "structure": {"cell": {"a": 6.026, "b": 8.602, "c": 10.51, "alpha": 65.68, "beta": 72.88, "gamma": 89.48}, "sites": [["Ba", "2i", 0.1787, 0.4173, 0.6565], ["Ba", "2i", 0.1741, 0.9297, 0.6578], ["Ba", "2i", 0.5003, 0.7616, 0.0049], ["Bi", "1a", 0, 0, 0], ["Bi", "1c", 0, 0.5, 0], ["Bi", "2i", 0.3282, 0.3303, 0.33], ["Ru", "2i", 0.3315, 0.8344, 0.3331], ["O", "2i", 0.0079, 0.7533, 0.4647], ["O", "2i", -0.0298, 0.7296, 0.0241], ["O", "2i", 0.088, 0.3913, 0.1974], ["O", "2i", 0.212, 0.9284, 0.1623], ["O", "2i", 0.3534, 0.6139, 0.3196], ["O", "2i", 0.3469, 0.0761, 0.8065], ["O", "2i", 0.3076, 0.0579, 0.3511], ["O", "2i", 0.3571, 0.5844, 0.8732], ["O", "2i", 0.4543, 0.7465, 0.4989]], "relaxed_in": "r²SCAN", "starting_structure": "a calculated one from the Materials Project"}, "ground_state": {"method": "r²SCAN", "program": "dft", "energy_above_hull_meV_per_atom": 2, "magnetic_order": "antiferromagnetic"}, "notes_on_the_results": {"notes": ["Every transition is moved up by 0.49 eV, which makes the least direct gap 1.33 eV, as in HSE06. The band gap in HSE06 is 1.28 eV, and without phonons nothing is absorbed between the two.", "The transition across r²SCAN's least direct gap, at a point near k = (0.5, 0.49, 0.25), is weak: its Kane energy 2|p|²/m is 0.11 eV, as a mean over polarisations. The first transition at that point whose mean Kane energy is 1 eV or more lies 1.44 eV higher.", "Some polarisation reaches 1 per μm at 1.37 eV, and at 1.49 eV all of them do, a spread of 0.12 eV. The first polarisation lies at 31° from b and the last at 28° from c, 85° apart.", "Up to 8 eV, the mean ε₂, smoothed, has peaks of 4.3 at 2.5 eV and 9.6 at 3.7 eV.", "Light of 589 nm lies above the direct gap, so the index there is the real part of a complex one, which we haven't tested and which can change fast with the wavelength. The mean index doesn't rise from 656 nm to 486, where it is 3.08 and 2.74, so it has no Abbe number.", "Sunlight (AM1.5G) offers 36.2 mA/cm² above the band gap of 1.28 eV, of which a film 500 nm thick on a mirror, with no reflection at its front, absorbs 31.6. With only the radiative loss of a perfect absorber with that gap, a film's efficiency would be 28.6%.", "In a magnet one shift for all transitions is crude, and those within an ion's own shell, which colour many such crystals, are missing. With Bi, spin–orbit coupling could lower the edge by anything from almost nothing to about 1.2 eV, depending on which states form it. If p, d or f levels of Bi form a band edge, spin–orbit coupling mixes them, which can brighten a weak or forbidden transition, though not one that parity forbids, and can shrink the spread between polarisations.", "The remaining notes are on the crystal's structure and ground state.", "Without a U, the gap in r²SCAN of a compound with moments on an open d shell can be several times too narrow."]}, "run_times": {"this_property": ["HSE06 single point with band energies (30 atoms, 16 k-points, bands at 5 k-points, spin-polarised): 3.2 min on 16 vCPUs (AMD EPYC).", "PBEsol+U single point (30 atoms, 8 k-points, spin-polarised): 30 s on 4 vCPUs (AMD EPYC).", "HSE06 single point (30 atoms, 16 k-points, spin-polarised): 14 min on 16 vCPUs (AMD EPYC).", "r²SCAN single point with independent-particle optics, 2 runs (30 atoms, 96 k-points, spin-polarised): 3.6 min (1 k-point for the optics, 80 empty bands) and 89 min (137 empty bands) on 16 vCPUs (AMD EPYC).", "Together these used 29 vCPU-hours."]}}